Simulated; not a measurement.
{"subject": "Diffusion of Se along the Σ5 (310)[001] symmetric tilt boundary of Cu (fcc)", "series": ["Solutes and the host's own atoms diffusing along the Σ5 (310)[001] symmetric tilt boundary of Cu (fcc), in which the moving element changes", "Diffusion of Se along grain boundaries of Cu (fcc), in which the boundary changes", "Diffusion of Se along the Σ5 (310)[001] symmetric tilt boundary of metals, in which the host changes"], "method": "Plane-wave PAW r²SCAN, at a cutoff of 450 eV, with no spin–orbit coupling, zero-point energy, tunnelling or entropy. The periodic cell has 160 sites and one defect, 9.1 Å from its images. Its size is fixed, as are the atoms at its second boundary, 11.6 Å away. The perfect crystal's cell has 108 sites, and meshes that are about as dense. A learned potential proposed the defect's forms and the hops between them, some of several atoms at once, within about 4.5 Å of the boundary. An optimiser of ours then relaxed on r²SCAN's forces the forms that might be lowest, and the forms and saddles of the lowest routes, aiming at 0.03 eV/Å, on 4 k-points and with a Gaussian smearing of 0.25 eV. Those runs had no spin. It passed by those of the host's hops that the potential, corrected by the case's DFT results, put about 0.3 eV or more under their route's top. Hops in which atoms pass from site to site in a ring round the cell were left out. Each relaxed hop was traced from end to end, in steps that move no atom by more than about 1 Å, so a short one may have no points but its ends and its top. No frequencies were calculated. Each energy is a single point on 32 k-points, with a search for lower electronic states, extrapolated from a smearing of 0.15 eV. There the program solves a few k-points and interpolates to the rest, and the search's trials take a coarser mesh. The other methods are such single points on r²SCAN's deciding structures, on 32 k-points, scaled to their own volume of Cu: PBEsol (360 eV, lengths × 0.9964) and RPBE (360 eV, lengths × 1.0269). Lengths, charges and moments are r²SCAN's. A route is a chain of hops that carries Se on without end, at least partly along the named direction, and its migration barrier is its highest point over that defect's lowest form. A guest and its vacancy or extra atom travel together, within about half the cell's width, so routes on which they part are left out. Each activation energy counts from the lowest state in its own cell, so where the boundary binds the mover it can have a higher one than the crystal and still carry more. An activation energy adds the cost of forming that defect from the lowest state of Se in the same cell, with the host's atoms taken from or given to the perfect crystal.", "known_errors": "In random cases without a gap, a second search, twice as hard and on another potential, changed the easiest direction's value by 0.03 eV on average (2% of the mean value), and by over 0.1 eV in 4 of 32, and the other direction's by 0.02 eV on average (1% of the mean value), and by over 0.1 eV in 3 of 32. In tests, mostly of metals' grain boundaries, a new search in a cell of about twice the area changed the easiest direction's value by 0.15 eV on average (8% of the mean value), and by over 0.1 eV in 7 of 12, and the other direction's by 0.13 eV on average (6% of the mean value), and by over 0.1 eV in 3 of 11. One ordered boundary or interface at 0 K isn't a real one, which is more disordered and has many routes.", "lab_check": "This sort missed its lab check, of activation energies in metals. Differences between guests in one metal were off by 0.41 eV, or 148% of their measured size. Differences between metals' self-diffusion were off by 0.50 eV, or 54% of their measured size. Most guests' measurements are of the triple product, which includes segregation, and were compared with the route's top over the guest in the perfect crystal. The median of three of our higher-energy boundaries stood for a polycrystal. Each was taken in its easiest direction, though a real polycrystal needs the harder ones too.", "clean_boundary": {"method": "r²SCAN", "crystal": "fcc", "sigma": 5, "disorientation_deg": 36.87, "energy_J_m2": 0.972, "excess_volume_A": 0.33, "work_of_separation_J_m2": 2.82, "roomiest_hole_radius_A": 2.03, "roomiest_hole_radius_in_the_bulk_A": 1.79, "repeat_in_coincidence_cells": 1, "found_by": "A search of 1,189 trials on interatomic potentials, ranked by the learned PET-MAD, varied the grains' slide, the boundary's number of atoms and its repeat, at the crystal's composition. r²SCAN relaxed the lowest candidates, and this is the lowest of those that ended soundly, or the simplest that ties with it."}, "in_the_perfect_crystal": [{"defect": "Se on a site", "searched": {"PET-MAD": {"starts": 5, "forms": 1}, "r²SCAN": {"forms": 1}}, "forms": [{"form": "A", "Se": {"neighbours_A": {"Cu": [2.59, 2.59, 2.59, 2.59, 2.59, 2.59, 2.59, 2.59, 2.59, 2.6, 2.6, 2.6]}, "next_atom_beyond_those_A": 3.6, "Voronoi_volume_A3": 12.3, "from_the_nearest_Cu_site_A": 0.0, "Bader_charge_e": -0.54}, "over_the_lowest_form_eV": {"r²SCAN": 0.0}}], "lowest_form_over_the_lowest_state_of_Se_here_eV": {"r²SCAN": 0.0, "PBEsol": 0.0, "RPBE": 0.0}}, {"defect": "Se in place of Cu, with one Cu vacancy", "searched": {"PET-MAD": {"starts": 20, "forms": 5, "paths": 9}, "r²SCAN": {"forms": 1, "paths": 2, "further_tops_looked_at": 1}}, "forms": [{"form": "A", "Se": {"neighbours_A": {"Cu": [2.5, 2.5, 2.51, 2.51, 2.58, 2.6, 2.68, 2.68, 2.69, 2.69, 2.73]}, "next_atom_beyond_those_A": 3.45, "Voronoi_volume_A3": 13.5, "from_the_nearest_Cu_site_A": 0.19, "Bader_charge_e": -0.53}, "emptiest_Cu_site_before_it_was_emptied": {"neighbours_A": {"Cu": [2.53, 2.53, 2.53, 2.53, 2.53, 2.53, 2.53, 2.53, 2.53, 2.53, 2.53, 2.53]}, "next_atom_beyond_those_A": 3.58, "Voronoi_volume_A3": 11.4}, "nearest_atom_to_that_site_now_A": 2.33, "Se_to_that_A": 2.33, "over_the_lowest_form_eV": {"r²SCAN": 0.0}}], "lowest_form_over_the_lowest_state_of_Se_here_eV": {"r²SCAN": 0.7, "PBEsol": 0.83, "RPBE": 0.62}, "main_hops": [{"hop": 1, "between_forms": ["A", "A"], "atoms_that_move_A": [["Se", 2.14]], "Se_at_the_top": {"neighbours_A": {"Cu": [2.36, 2.36, 2.36, 2.36, 2.79, 2.79, 2.8, 2.81]}, "next_atom_beyond_those_A": 3.35, "Voronoi_volume_A3": 15.1, "Bader_charge_e": -0.49}, "top_over_its_two_ends_eV": {"r²SCAN": [0.35, 0.35]}, "top_over_the_lowest_form_eV": {"r²SCAN": 0.35}}, {"hop": 2, "between_forms": ["A", "A"], "atoms_that_move_A": [["Cu", 2.59]], "Cu_at_the_top": {"neighbours_A": {"Cu": [2.29, 2.36, 2.37, 2.65, 2.65, 2.87, 2.88], "Se": [2.34]}, "next_atom_beyond_those_A": 3.24, "Voronoi_volume_A3": 14.6, "Bader_charge_e": 0.15}, "top_over_its_two_ends_eV": {"r²SCAN": [0.88, 0.88]}, "top_over_the_lowest_form_eV": {"r²SCAN": 0.88}}], "lowest_route_in_any_direction": {"hops_in_a_repeat": 4, "repeat_A": 2.53, "highest_hop": 2, "migration_barrier_eV": {"r²SCAN": 0.88, "PBEsol": 0.9, "RPBE": 0.76}}}, {"defect": "Se as an interstitial, or on a site beside an interstitial Cu atom", "not_calculated": "The learned potential put this defect's forms, and any routes that it found, over 1 eV above another's."}], "at_the_boundary": [{"defect": "Se on a site", "searched": {"PET-MAD": {"starts": 25, "forms": 9}, "r²SCAN": {"forms": 3}}, "forms": [{"form": "A", "Se": {"height_A": 1.14, "neighbours_A": {"Cu": [2.32, 2.46, 2.47, 2.48, 2.55, 2.61, 2.62, 2.69, 2.82, 2.83]}, "next_atom_beyond_those_A": 3.47, "Voronoi_volume_A3": 13.3, "from_the_nearest_Cu_site_A": 0.07, "Bader_charge_e": -0.58}, "over_the_lowest_form_eV": {"r²SCAN": 0.0}}], "lowest_form_over_the_lowest_state_of_Se_here_eV": {"r²SCAN": 0.0, "PBEsol": 0.0, "RPBE": 0.0}}, {"defect": "Se in place of Cu, with one Cu vacancy", "searched": {"PET-MAD": {"starts": 202, "forms": 160, "paths": 165}, "r²SCAN": {"forms": 13, "paths": 10, "further_tops_looked_at": 3}}, "forms": [{"form": "A", "Se": {"height_A": 0.65, "neighbours_A": {"Cu": [2.52, 2.53, 2.55, 2.55, 2.68, 2.72, 2.77, 2.8, 2.93]}, "next_atom_beyond_those_A": 3.34, "Voronoi_volume_A3": 16.1, "from_the_nearest_Cu_site_A": 0.53, "Bader_charge_e": -0.54}, "emptiest_Cu_site_before_it_was_emptied": {"height_A": 1.15, "neighbours_A": {"Cu": [2.29, 2.42, 2.44, 2.44, 2.44, 2.51, 2.52, 2.52, 2.65, 2.65]}, "next_atom_beyond_those_A": 3.43, "Voronoi_volume_A3": 11.9}, "nearest_atom_to_that_site_now_A": 1.8, "Se_to_that_A": 1.8, "over_the_lowest_form_eV": {"r²SCAN": 0.0}}, {"form": "B", "Se": {"height_A": 1.18, "neighbours_A": {"Cu": [2.33, 2.41, 2.46, 2.49, 2.51, 2.54, 2.6, 2.81, 3.03]}, "next_atom_beyond_those_A": 3.44, "Voronoi_volume_A3": 14.3, "from_the_nearest_Cu_site_A": 0.12, "Bader_charge_e": -0.58}, "emptiest_Cu_site_before_it_was_emptied": {"height_A": 1.56, "neighbours_A": {"Cu": [2.43, 2.43, 2.52, 2.52, 2.53, 2.53, 2.53, 2.55, 2.55, 2.56, 2.82, 3.13]}, "next_atom_beyond_those_A": 3.55, "Voronoi_volume_A3": 12.2}, "nearest_atom_to_that_site_now_A": 2.18, "Se_to_that_A": 2.42, "over_the_lowest_form_eV": {"r²SCAN": 0.33}}, {"form": "C", "Se": {"height_A": 1.14, "neighbours_A": {"Cu": [2.31, 2.42, 2.45, 2.5, 2.54, 2.58, 2.64, 2.68, 2.77, 2.87]}, "next_atom_beyond_those_A": 3.44, "Voronoi_volume_A3": 13.2, "from_the_nearest_Cu_site_A": 0.08, "Bader_charge_e": -0.58}, "emptiest_Cu_site_before_it_was_emptied": {"height_A": 1.15, "neighbours_A": {"Cu": [2.29, 2.42, 2.44, 2.44, 2.44, 2.51, 2.52, 2.52, 2.65, 2.65]}, "next_atom_beyond_those_A": 3.43, "Voronoi_volume_A3": 11.9}, "nearest_atom_to_that_site_now_A": 2.01, "Se_to_that_A": 3.51, "over_the_lowest_form_eV": {"r²SCAN": 0.37}}, {"form": "D", "Se": {"height_A": 1.12, "neighbours_A": {"Cu": [2.3, 2.4, 2.46, 2.47, 2.58, 2.65, 2.66, 2.74, 2.75, 2.75]}, "next_atom_beyond_those_A": 3.45, "Voronoi_volume_A3": 13.1, "from_the_nearest_Cu_site_A": 0.13, "Bader_charge_e": -0.59}, "emptiest_Cu_site_before_it_was_emptied": {"height_A": 0.0, "neighbours_A": {"Cu": [2.41, 2.41, 2.43, 2.43, 2.43, 2.43, 2.51, 2.51, 2.56, 2.56]}, "next_atom_beyond_those_A": 3.46, "Voronoi_volume_A3": 11.4}, "nearest_atom_to_that_site_now_A": 2.29, "Se_to_that_A": 3.48, "over_the_lowest_form_eV": {"r²SCAN": 0.51}}, {"form": "E", "Se": {"height_A": 0.46, "neighbours_A": {"Cu": [2.33, 2.34, 2.39, 2.41, 2.41, 2.57, 2.68, 2.68]}, "next_atom_beyond_those_A": 3.26, "Voronoi_volume_A3": 13.8, "from_the_nearest_Cu_site_A": 1.86, "Bader_charge_e": -0.56}, "emptiest_Cu_site_before_it_was_emptied": {"height_A": 1.15, "neighbours_A": {"Cu": [2.29, 2.42, 2.44, 2.44, 2.44, 2.51, 2.52, 2.52, 2.65, 2.65]}, "next_atom_beyond_those_A": 3.43, "Voronoi_volume_A3": 11.9}, "nearest_atom_to_that_site_now_A": 1.94, "Se_to_that_A": 1.94, "over_the_lowest_form_eV": {"r²SCAN": 0.52}}, {"form": "F", "Se": {"height_A": 0.02, "neighbours_A": {"Cu": [2.41, 2.43, 2.49, 2.49, 2.51, 2.52, 2.67, 2.67, 2.67, 2.68]}, "next_atom_beyond_those_A": 3.46, "Voronoi_volume_A3": 12.6, "from_the_nearest_Cu_site_A": 0.13, "Bader_charge_e": -0.63}, "emptiest_Cu_site_before_it_was_emptied": {"height_A": 1.15, "neighbours_A": {"Cu": [2.29, 2.42, 2.44, 2.44, 2.44, 2.51, 2.52, 2.52, 2.65, 2.65]}, "next_atom_beyond_those_A": 3.43, "Voronoi_volume_A3": 11.9}, "nearest_atom_to_that_site_now_A": 2.01, "Se_to_that_A": 3.48, "over_the_lowest_form_eV": {"r²SCAN": 0.54}}, {"form": "G", "Se": {"height_A": 0.0, "neighbours_A": {"Cu": [2.45, 2.46, 2.48, 2.48, 2.54, 2.54, 2.66, 2.67, 2.7]}, "next_atom_beyond_those_A": 3.47, "Voronoi_volume_A3": 14.6, "from_the_nearest_Cu_site_A": 0.14, "Bader_charge_e": -0.59}, "emptiest_Cu_site_before_it_was_emptied": {"height_A": 0.0, "neighbours_A": {"Cu": [2.56, 2.56, 2.65, 2.65, 2.65, 2.65, 2.82, 2.82, 2.83, 2.83, 2.83, 2.83, 2.89, 2.89]}, "next_atom_beyond_those_A": 3.58, "Voronoi_volume_A3": 14.1}, "nearest_atom_to_that_site_now_A": 2.42, "Se_to_that_A": 2.42, "over_the_lowest_form_eV": {"r²SCAN": 0.63}}], "lowest_form_over_the_lowest_state_of_Se_here_eV": {"r²SCAN": 0.3, "PBEsol": 0.36, "RPBE": 0.26}, "main_hops": [{"hop": 1, "between_forms": ["C", "E"], "atoms_that_move_A": [["Se", 1.85]], "Se_at_the_top": {"height_A": 0.74, "neighbours_A": {"Cu": [2.3, 2.32, 2.34, 2.36]}, "next_atom_beyond_those_A": 2.6, "Voronoi_volume_A3": 14.3, "Bader_charge_e": -0.54}, "top_over_its_two_ends_eV": {"r²SCAN": [0.32, 0.17]}, "top_over_the_lowest_form_eV": {"r²SCAN": 0.69}}, {"hop": 2, "between_forms": ["C", "B"], "atoms_that_move_A": [["Cu", 2.63]], "Cu_at_the_top": {"height_A": 1.04, "neighbours_A": {"Cu": [2.36, 2.37, 2.39, 2.45, 2.75, 2.8, 2.93], "Se": [2.68]}, "next_atom_beyond_those_A": 3.01, "Voronoi_volume_A3": 14.6, "Bader_charge_e": 0.08}, "top_over_its_two_ends_eV": {"r²SCAN": [0.36, 0.4]}, "top_over_the_lowest_form_eV": {"r²SCAN": 0.73}}, {"hop": 3, "between_forms": ["D", "F"], "atoms_that_move_A": [["Se", 3.36]], "Se_at_the_top": {"height_A": 0.46, "neighbours_A": {"Cu": [2.24, 2.29, 2.32, 2.32, 2.58]}, "next_atom_beyond_those_A": 2.96, "Voronoi_volume_A3": 14.9, "Bader_charge_e": -0.58}, "top_over_its_two_ends_eV": {"r²SCAN": [0.58, 0.55]}, "top_over_the_lowest_form_eV": {"r²SCAN": 1.09}}, {"hop": 4, "between_forms": ["F", "G"], "atoms_that_move_A": [["Cu", 2.77]], "Cu_at_the_top": {"height_A": 0.76, "neighbours_A": {"Cu": [2.29, 2.35, 2.39, 2.55, 2.61, 2.67, 2.9]}, "next_atom_beyond_those_A": 3.05, "Voronoi_volume_A3": 15.8, "Bader_charge_e": 0.08}, "top_over_its_two_ends_eV": {"r²SCAN": [0.55, 0.46]}, "top_over_the_lowest_form_eV": {"r²SCAN": 1.09}}], "lowest_route_along_[001]": {"hops_in_a_repeat": 6, "repeat_A": {"[001]": 3.58, "[1-30]": 0.0}, "highest_hop": 2, "migration_barrier_eV": {"r²SCAN": 0.73, "PBEsol": 0.74, "RPBE": 0.62}}, "lowest_route_along_[1-30]": {"hops_in_a_repeat": 11, "repeat_A": {"[001]": 0.0, "[1-30]": 5.65}, "highest_hop": 4, "migration_barrier_eV": {"r²SCAN": 1.09, "PBEsol": 1.24, "RPBE": 0.95}}}, {"defect": "Se as an interstitial, or on a site beside an interstitial Cu atom", "searched": {"PET-MAD": {"starts": 150, "forms": 46, "paths": 553}, "r²SCAN": {"forms": 14, "paths": 14, "further_tops_looked_at": 32}}, "forms": [{"form": "A", "Se": {"height_A": 1.14, "neighbours_A": {"Cu": [2.33, 2.43, 2.47, 2.52, 2.57, 2.59, 2.63, 2.66, 2.78, 2.82]}, "next_atom_beyond_those_A": 3.46, "Voronoi_volume_A3": 13.3, "from_the_nearest_Cu_site_A": 0.12, "Bader_charge_e": -0.57}, "Cu_atom_farthest_off_a_site": {"height_A": 0.02, "neighbours_A": {"Cu": [2.3, 2.3, 2.3, 2.34, 2.34, 2.34, 2.35, 2.5, 2.52, 2.78, 2.81]}, "next_atom_beyond_those_A": 3.62, "Voronoi_volume_A3": 10.2, "from_the_nearest_Cu_site_A": 1.96}, "Se_to_that_A": 5.56, "host_atoms_well_off_their_sites": 1, "over_the_lowest_form_eV": {"r²SCAN": 0.0}}, {"form": "B", "Se": {"height_A": 0.97, "neighbours_A": {"Cu": [2.35, 2.36, 2.41, 2.42, 2.46, 2.49]}, "next_atom_beyond_those_A": 2.81, "Voronoi_volume_A3": 13.2, "from_the_nearest_Cu_site_A": 0.61, "Bader_charge_e": -0.53}, "Cu_atom_farthest_off_a_site": {"height_A": 0.23, "neighbours_A": {"Cu": [2.3, 2.35, 2.35, 2.39, 2.4, 2.42, 2.55, 2.55, 2.59], "Se": [2.42]}, "next_atom_beyond_those_A": 3.13, "Voronoi_volume_A3": 10.9, "from_the_nearest_Cu_site_A": 1.92}, "Se_to_that_A": 2.42, "host_atoms_well_off_their_sites": 1, "over_the_lowest_form_eV": {"r²SCAN": 0.1}}, {"form": "C", "Se": {"height_A": 1.57, "neighbours_A": {"Cu": [2.41, 2.5, 2.51, 2.51, 2.56, 2.56, 2.63, 2.63, 2.67, 2.73, 2.99]}, "next_atom_beyond_those_A": 3.26, "Voronoi_volume_A3": 13.1, "from_the_nearest_Cu_site_A": 0.05, "Bader_charge_e": -0.52}, "Cu_atom_farthest_off_a_site": {"height_A": 0.02, "neighbours_A": {"Cu": [2.3, 2.31, 2.31, 2.33, 2.34, 2.35, 2.36, 2.52, 2.53, 2.76, 2.84]}, "next_atom_beyond_those_A": 3.75, "Voronoi_volume_A3": 10.3, "from_the_nearest_Cu_site_A": 1.96}, "Se_to_that_A": 4.12, "host_atoms_well_off_their_sites": 1, "over_the_lowest_form_eV": {"r²SCAN": 0.45}}, {"form": "D", "Se": {"height_A": 0.55, "neighbours_A": {"Cu": [2.26, 2.29, 2.29, 2.4, 2.41, 2.42, 2.8, 2.86, 2.86]}, "next_atom_beyond_those_A": 3.51, "Voronoi_volume_A3": 12.5, "from_the_nearest_Cu_site_A": 1.38, "Bader_charge_e": -0.57}, "Cu_atom_farthest_off_a_site": {"height_A": 0.17, "neighbours_A": {"Cu": [2.28, 2.38, 2.46, 2.48, 2.5, 2.54, 2.55, 2.69, 2.78], "Se": [2.29]}, "next_atom_beyond_those_A": 3.12, "Voronoi_volume_A3": 12.3, "from_the_nearest_Cu_site_A": 1.75}, "Se_to_that_A": 2.29, "host_atoms_well_off_their_sites": 2, "over_the_lowest_form_eV": {"r²SCAN": 0.46}}, {"form": "E", "Se": {"height_A": 1.01, "neighbours_A": {"Cu": [2.35, 2.38, 2.48, 2.51, 2.52, 2.56, 2.57, 2.7]}, "next_atom_beyond_those_A": 3.13, "Voronoi_volume_A3": 13.6, "from_the_nearest_Cu_site_A": 0.75, "Bader_charge_e": -0.56}, "Cu_atom_farthest_off_a_site": {"height_A": 0.38, "neighbours_A": {"Cu": [2.3, 2.35, 2.41, 2.44, 2.46, 2.46, 2.49, 2.55, 2.7], "Se": [2.52]}, "next_atom_beyond_those_A": 3.32, "Voronoi_volume_A3": 11.5, "from_the_nearest_Cu_site_A": 1.88}, "Se_to_that_A": 2.52, "host_atoms_well_off_their_sites": 4, "over_the_lowest_form_eV": {"r²SCAN": 0.67}}], "lowest_form_over_the_lowest_state_of_Se_here_eV": {"r²SCAN": 0.36, "PBEsol": 0.36, "RPBE": 0.32}, "main_hops": [{"hop": 1, "between_forms": ["B", "B"], "atoms_that_move_A": [["Se", 2.51], ["Cu", 1.98], ["Cu", 1.98]], "Se_at_the_top": {"height_A": 0.43, "neighbours_A": {"Cu": [2.34, 2.34, 2.38, 2.45, 2.46, 2.47, 2.62, 2.63, 2.69]}, "next_atom_beyond_those_A": 2.96, "Voronoi_volume_A3": 12.1, "Bader_charge_e": -0.56}, "top_over_its_two_ends_eV": {"r²SCAN": [0.47, 0.47]}, "top_over_the_lowest_form_eV": {"r²SCAN": 0.57}}, {"hop": 2, "between_forms": ["B", "D"], "atoms_that_move_A": [["Cu", 1.8], ["Se", 1.2]], "Se_at_the_top": {"height_A": 0.86, "neighbours_A": {"Cu": [2.26, 2.3, 2.34, 2.41, 2.51, 2.55, 2.59, 2.71]}, "next_atom_beyond_those_A": 3.15, "Voronoi_volume_A3": 12.7, "Bader_charge_e": -0.55}, "top_over_its_two_ends_eV": {"r²SCAN": [0.56, 0.2]}, "top_over_the_lowest_form_eV": {"r²SCAN": 0.66}}, {"hop": 3, "between_forms": ["one that isn't listed", "one that isn't listed"], "atoms_that_move_A": [["Cu", 2.01], ["Se", 1.29]], "Se_at_the_top": {"height_A": 1.46, "neighbours_A": {"Cu": [2.37, 2.42, 2.43, 2.54, 2.54, 2.67, 2.74, 2.77]}, "next_atom_beyond_those_A": 3.12, "Voronoi_volume_A3": 14.1, "Bader_charge_e": -0.51}, "top_over_the_lowest_form_eV": {"r²SCAN": 0.79}}, {"hop": 4, "between_forms": ["C", "E"], "atoms_that_move_A": [["Se", 2.12], ["Cu", 1.91], ["Cu", 1.56], ["Cu", 1.22]], "Se_at_the_top": {"height_A": 0.82, "neighbours_A": {"Cu": [2.38, 2.43, 2.43, 2.45, 2.45]}, "next_atom_beyond_those_A": 2.73, "Voronoi_volume_A3": 13.6, "Bader_charge_e": -0.54}, "top_over_its_two_ends_eV": {"r²SCAN": [0.45, 0.23]}, "top_over_the_lowest_form_eV": {"r²SCAN": 0.9}}], "lowest_route_along_[001]": {"hops_in_a_repeat": 3, "repeat_A": {"[001]": 3.58, "[1-30]": 0.0}, "highest_hop": 2, "migration_barrier_eV": {"r²SCAN": 0.66, "PBEsol": 0.65, "RPBE": 0.55}}, "lowest_route_along_[1-30]": {"hops_in_a_repeat": 7, "repeat_A": {"[001]": 0.0, "[1-30]": 5.65}, "highest_hop": 4, "migration_barrier_eV": {"r²SCAN": 0.9, "PBEsol": 0.9, "RPBE": 0.76}}}], "result": {"in the perfect crystal": {"carried_in_r²SCAN_by": "Se in place of Cu, with one Cu vacancy", "activation_energy_eV": {"r²SCAN": 1.58, "PBEsol": 1.74, "RPBE": 1.39}}, "along [001]": {"carried_in_r²SCAN_by": "Se as an interstitial, or on a site beside an interstitial Cu atom", "activation_energy_eV": {"r²SCAN": 1.02, "PBEsol": 1.01, "RPBE": 0.87}}, "along [1-30]": {"carried_in_r²SCAN_by": "Se as an interstitial, or on a site beside an interstitial Cu atom", "activation_energy_eV": {"r²SCAN": 1.26, "PBEsol": 1.26, "RPBE": 1.09}}, "segregation_energy_eV_negative_if_bound": {"r²SCAN": -0.92, "PBEsol": -0.81, "RPBE": -0.73}, "easiest_top_over_the_lowest_state_in_the_perfect_crystal_eV": {"r²SCAN": 0.1, "PBEsol": 0.2, "RPBE": 0.14}, "easiest_direction_less_the_perfect_crystal_eV": {"r²SCAN": -0.56, "PBEsol": -0.72, "RPBE": -0.52}, "agreement": "The methods agree on the sign. In r²SCAN, PBEsol and RPBE the activation energy is lower along the boundary. They span 0.20 eV, or 28% of the largest.", "with_the_segregation_energy_counted": {"about": "That difference plus the segregation energy is the change in the activation energy of the flux of Se, while it's dilute and in equilibrium with the perfect crystal. A strongly bound one soon fills its sites, and then gains less.", "easiest_direction_less_the_perfect_crystal_eV": {"r²SCAN": -1.48, "PBEsol": -1.53, "RPBE": -1.25}, "agreement": "The methods agree on the sign. In r²SCAN, PBEsol and RPBE that flux has a lower activation energy along the boundary. They span 0.28 eV, or 18% of the largest."}, "log10_rates": {"about": "The common logarithm of (kT/h) exp(−E/kT), per second, with that activation energy as E. The prefactor is assumed, and entropies and correlation are left out, so it may be off by a few powers of ten.", "at_100_C": {"easiest direction": {"r²SCAN": -0.9, "PBEsol": -0.8, "RPBE": 1.1, "spread": 2.0}, "perfect crystal": {"r²SCAN": -8.4, "PBEsol": -10.6, "RPBE": -5.9, "spread": 4.7}}, "at_400_C": {"easiest direction": {"r²SCAN": 5.5, "PBEsol": 5.6, "RPBE": 6.6, "spread": 1.1}, "perfect crystal": {"r²SCAN": 1.3, "PBEsol": 0.1, "RPBE": 2.7, "spread": 2.6}}}}, "structures": {"of": "Se as an interstitial, or on a site beside an interstitial Cu atom, at the boundary, relaxed in r²SCAN", "cell_A": [[7.1513, 5.6536, 0.0], [-7.1513, 5.6536, 0.0], [0.0, 0.0, 23.2678]], "boundary_at_z_A": 11.63, "symbols": "Cu Cu Cu Cu Cu Cu Cu Cu Cu Cu Cu Cu Cu Cu Cu Cu Cu Cu Cu Cu Cu Cu Cu Cu Cu Cu Cu Cu Cu Cu Cu Cu Cu Cu Cu Cu Cu Cu Cu Cu Cu Cu Cu Cu Cu Cu Cu Cu Cu Cu Cu Cu Cu Cu Cu Cu Cu Cu Cu Cu Cu Cu Cu Cu Cu Cu Cu Cu Cu Cu Cu Cu Cu Cu Cu Cu Cu Cu Cu Cu Cu Cu Cu Cu Cu Cu Cu Cu Cu Cu Cu Cu Cu Cu Cu Cu Cu Cu Cu Cu Cu Cu Cu Cu Cu Cu Cu Cu Cu Cu Cu Cu Cu Cu Cu Cu Cu Cu Cu Cu Cu Cu Cu Cu Cu Cu Cu Cu Cu Cu Cu Cu Cu Cu Cu Cu Cu Cu Cu Cu Cu Cu Cu Cu Cu Cu Cu Cu Cu Cu Cu Cu Cu Cu Cu Cu Cu Cu Cu Cu Se", "lowest_form_A": [[-0.89, 10.37, 0.0], [-2.68, 6.55, 0.0], [-2.68, 8.78, 1.15], [-0.89, 7.06, 1.56], [-0.89, 7.06, 21.7], [-2.68, 8.78, 22.12], [2.68, 4.71, 0.0], [0.89, 0.9, 0.0], [0.89, 3.13, 1.15], [2.68, 1.4, 1.56], [2.68, 1.4, 21.7], [0.89, 3.13, 22.12], [2.68, 10.37, 0.0], [0.89, 6.55, 0.0], [0.89, 8.78, 1.15], [2.68, 7.06, 1.56], [2.68, 7.06, 21.7], [0.89, 8.78, 22.12], [6.26, 10.37, 0.0], [4.47, 6.55, 0.0], [4.47, 8.78, 1.15], [6.26, 7.06, 1.56], [6.26, 7.06, 21.7], [4.47, 8.78, 22.12], [-2.68, 11.01, 2.08], [-0.89, 9.35, 2.68], [-2.68, 7.61, 3.26], [-0.89, 5.93, 3.81], [-2.68, 9.89, 4.36], [-0.89, 8.2, 4.93], [-2.68, 6.49, 5.47], [-0.9, 10.45, 6.06], [-2.68, 8.75, 6.62], [-0.9, 7.04, 7.15], [-2.69, 11.03, 7.79], [-0.91, 9.35, 8.28], [-2.72, 7.56, 8.87], [-0.84, 5.87, 9.42], [2.52, 8.13, 12.84], [-2.79, 6.52, 11.85], [-0.84, 10.42, 11.66], [-0.85, 8.16, 12.82], [-2.68, 9.85, 13.22], [-0.86, 5.94, 13.8], [-2.68, 7.57, 14.36], [-0.91, 9.32, 14.96], [-2.68, 11.02, 15.48], [-0.9, 7.05, 16.09], [-2.68, 8.75, 16.64], [-0.9, 10.45, 17.2], [-2.68, 6.5, 17.79], [-0.89, 8.19, 18.33], [-2.68, 9.89, 18.9], [-0.89, 5.93, 19.46], [-2.68, 7.61, 20.0], [-0.89, 9.35, 20.58], [-2.68, 11.01, 21.18], [0.89, 5.36, 2.09], [2.68, 3.7, 2.69], [0.89, 1.95, 3.28], [2.68, 0.27, 3.8], [0.9, 4.23, 4.36], [2.68, 2.54, 4.93], [0.89, 0.83, 5.51], [2.7, 4.8, 6.06], [0.9, 3.09, 6.6], [2.7, 1.39, 7.18], [0.92, 5.34, 7.74], [2.7, 3.67, 8.31], [0.93, 1.93, 8.81], [2.64, 0.28, 9.5], [0.9, 4.25, 10.02], [2.62, 2.47, 10.48], [0.98, 0.84, 11.64], [2.64, 4.63, 11.64], [2.63, 2.49, 12.81], [0.9, 4.24, 13.27], [2.64, 0.28, 13.79], [0.93, 1.93, 14.47], [2.7, 3.67, 14.96], [0.91, 5.35, 15.52], [2.7, 1.39, 16.1], [0.9, 3.1, 16.66], [2.7, 4.8, 17.2], [0.89, 0.83, 17.76], [2.68, 2.54, 18.33], [0.9, 4.24, 18.9], [2.68, 0.28, 19.46], [0.89, 1.95, 19.99], [2.68, 3.7, 20.58], [0.89, 5.36, 21.18], [0.89, 11.01, 2.09], [2.69, 9.35, 2.69], [0.9, 7.6, 3.28], [2.68, 5.92, 3.81], [0.89, 9.89, 4.36], [2.69, 8.18, 4.95], [0.91, 6.48, 5.51], [2.68, 10.44, 6.05], [0.89, 8.75, 6.6], [2.7, 7.05, 7.23], [0.89, 11.0, 7.75], [2.67, 9.33, 8.31], [0.89, 7.59, 8.81], [2.68, 5.91, 9.53], [0.9, 9.93, 10.02], [2.53, 8.11, 10.46], [0.95, 6.41, 11.82], [2.71, 10.33, 11.64], [4.5, 8.56, 11.65], [0.9, 9.92, 13.27], [2.69, 5.91, 13.76], [0.87, 7.59, 14.44], [2.67, 9.34, 14.98], [0.89, 11.0, 15.53], [2.71, 7.05, 16.04], [0.89, 8.75, 16.66], [2.68, 10.45, 17.22], [0.91, 6.49, 17.75], [2.69, 8.18, 18.31], [0.89, 9.89, 18.9], [2.68, 5.93, 19.46], [0.9, 7.61, 19.99], [2.68, 9.35, 20.57], [0.89, 11.01, 21.18], [4.47, 11.01, 2.09], [6.26, 9.35, 2.7], [4.47, 7.6, 3.28], [6.26, 5.92, 3.81], [4.47, 9.88, 4.38], [6.25, 8.18, 4.95], [4.46, 6.48, 5.52], [6.26, 10.44, 6.05], [4.47, 8.74, 6.65], [6.24, 7.05, 7.22], [4.47, 11.02, 7.69], [6.28, 9.32, 8.3], [4.48, 7.62, 9.0], [6.26, 5.94, 9.5], [4.47, 10.03, 9.88], [6.47, 8.12, 10.46], [4.41, 6.26, 11.63], [6.23, 10.35, 11.64], [6.47, 8.1, 12.82], [4.47, 10.03, 13.41], [6.26, 5.9, 13.79], [4.49, 7.62, 14.27], [6.27, 9.33, 14.98], [4.47, 11.04, 15.58], [6.24, 7.05, 16.05], [4.47, 8.74, 16.62], [6.27, 10.45, 17.22], [4.47, 6.48, 17.75], [6.25, 8.18, 18.31], [4.47, 9.89, 18.89], [6.26, 5.93, 19.45], [4.47, 7.6, 19.99], [6.26, 9.35, 20.57], [4.47, 11.01, 21.18], [-2.7, 9.88, 10.05], [-0.93, 8.06, 10.49]], "top_of_the_easiest_route_A": [[-0.89, 10.37, 0.0], [-2.68, 6.55, 0.0], [-2.68, 8.78, 1.15], [-0.89, 7.06, 1.56], [-0.89, 7.06, 21.7], [-2.68, 8.78, 22.12], [2.68, 4.71, 0.0], [0.89, 0.9, 0.0], [0.89, 3.13, 1.15], [2.68, 1.4, 1.56], [2.68, 1.4, 21.7], [0.89, 3.13, 22.12], [2.68, 10.37, 0.0], [0.89, 6.55, 0.0], [0.89, 8.78, 1.15], [2.68, 7.06, 1.56], [2.68, 7.06, 21.7], [0.89, 8.78, 22.12], [6.26, 10.37, 0.0], [4.47, 6.55, 0.0], [4.47, 8.78, 1.15], [6.26, 7.06, 1.56], [6.26, 7.06, 21.7], [4.47, 8.78, 22.12], [-2.68, 11.0, 2.08], [-0.89, 9.34, 2.68], [-2.67, 7.58, 3.26], [-0.88, 5.89, 3.82], [-2.67, 9.85, 4.34], [-0.87, 8.15, 4.91], [-2.66, 6.43, 5.49], [-0.88, 10.41, 6.02], [-2.65, 8.7, 6.6], [-0.85, 6.99, 7.13], [-2.67, 10.96, 7.76], [-0.86, 9.32, 8.26], [-2.58, 7.55, 8.82], [-0.83, 5.58, 9.19], [0.55, 8.61, 11.73], [-3.03, 6.36, 11.87], [-0.82, 10.74, 11.68], [-1.85, 8.57, 12.41], [-2.72, 10.42, 13.37], [-0.95, 6.01, 13.71], [-2.69, 7.65, 14.46], [-0.98, 9.41, 14.9], [-2.71, 11.13, 15.62], [-0.91, 7.11, 16.04], [-2.7, 8.82, 16.66], [-0.91, 10.51, 17.21], [-2.69, 6.52, 17.74], [-0.9, 8.23, 18.31], [-2.69, 9.93, 18.9], [-0.91, 5.95, 19.45], [-2.69, 7.63, 19.98], [-0.9, 9.36, 20.57], [-2.68, 11.02, 21.18], [0.9, 5.34, 2.09], [2.68, 3.68, 2.69], [0.9, 1.93, 3.27], [2.7, 0.24, 3.79], [0.91, 4.19, 4.38], [2.71, 2.49, 4.93], [0.92, 0.79, 5.47], [2.72, 4.73, 6.04], [0.95, 3.01, 6.63], [2.74, 1.34, 7.2], [1.0, 5.24, 7.72], [2.76, 3.59, 8.34], [0.98, 1.86, 8.93], [2.77, 0.24, 9.5], [0.98, 4.1, 10.09], [2.82, 2.45, 10.5], [1.04, 1.1, 11.7], [2.86, 4.63, 11.62], [2.77, 2.6, 12.86], [0.89, 4.25, 13.16], [2.68, 0.34, 13.82], [0.93, 2.04, 14.38], [2.68, 3.79, 14.98], [0.82, 5.43, 15.46], [2.67, 1.47, 16.09], [0.88, 3.17, 16.64], [2.64, 4.86, 17.22], [0.89, 0.89, 17.79], [2.67, 2.58, 18.33], [0.88, 4.27, 18.9], [2.68, 0.3, 19.45], [0.89, 1.98, 20.0], [2.68, 3.72, 20.59], [0.88, 5.37, 21.18], [0.9, 11.0, 2.08], [2.69, 9.33, 2.69], [0.9, 7.58, 3.26], [2.69, 5.9, 3.8], [0.91, 9.85, 4.35], [2.69, 8.14, 4.94], [0.92, 6.43, 5.49], [2.69, 10.4, 6.02], [0.9, 8.7, 6.61], [2.68, 6.99, 7.21], [0.93, 11.0, 7.68], [2.66, 9.28, 8.29], [0.86, 7.55, 8.87], [2.71, 5.85, 9.51], [0.87, 10.02, 9.87], [2.63, 8.12, 10.44], [1.19, 6.28, 11.62], [2.49, 10.3, 11.64], [2.7, 8.18, 12.8], [0.86, 10.11, 13.43], [2.5, 6.03, 13.78], [0.75, 7.73, 14.26], [2.67, 9.37, 14.96], [0.9, 11.11, 15.59], [2.61, 7.11, 16.04], [0.85, 8.81, 16.6], [2.68, 10.49, 17.2], [0.86, 6.52, 17.75], [2.65, 8.22, 18.3], [0.88, 9.92, 18.88], [2.66, 5.96, 19.46], [0.88, 7.63, 19.99], [2.67, 9.36, 20.57], [0.89, 11.02, 21.17], [4.48, 11.0, 2.08], [6.26, 9.33, 2.69], [4.47, 7.58, 3.27], [6.26, 5.91, 3.8], [4.49, 9.85, 4.37], [6.27, 8.15, 4.94], [4.47, 6.43, 5.5], [6.29, 10.38, 6.08], [4.46, 8.67, 6.61], [6.27, 6.97, 7.15], [4.45, 10.9, 7.72], [6.29, 9.12, 8.26], [4.45, 7.55, 8.9], [6.25, 5.94, 9.41], [4.42, 9.78, 10.07], [6.28, 8.11, 10.47], [4.4, 6.68, 11.55], [6.24, 10.38, 11.57], [6.23, 8.2, 12.77], [4.44, 9.89, 13.2], [6.32, 6.1, 13.89], [4.44, 7.61, 14.36], [6.24, 9.38, 14.91], [4.47, 11.05, 15.49], [6.26, 7.15, 16.11], [4.45, 8.79, 16.62], [6.24, 10.48, 17.19], [4.44, 6.55, 17.79], [6.25, 8.24, 18.34], [4.46, 9.91, 18.89], [6.25, 5.96, 19.46], [4.46, 7.63, 20.0], [6.25, 9.37, 20.59], [4.46, 11.02, 21.18], [-2.53, 9.87, 10.05], [-1.04, 7.18, 10.77]]}, "run_times": ["search for forms and paths on the learned potential PET-MAD, 21 runs (107 to 161 atoms): 2 to 1,559 s each on 8 vCPUs (AMD EPYC, AMD EPYC 9755, Intel Xeon).", "search for forms and paths on the learned potential PET-MAD, 3 runs (159 to 161 atoms): 50 to 5,457 s each on 16 vCPUs (AMD EPYC).", "force constants on the learned potential PET-MAD, from which DFT's optimiser starts, 21 runs (159 to 161 atoms): 64 to 482 s each on 8 vCPUs (AMD EPYC, AMD EPYC 9755).", "r²SCAN relaxations of forms, paths and saddles in the DFT code, 27 runs (159 to 161 atoms): 10 to 134 s each on one H100.", "r²SCAN single point, with a search for lower electronic states, in the DFT code, 25 runs (107 to 161 atoms): 37 to 93 s each on one H100.", "PBEsol stresses of the perfect crystal, for its lattice, in the DFT code (1 atoms): 4 s on 16 vCPUs (AMD EPYC).", "PBEsol single point, with a search for lower electronic states, in the DFT code, 9 runs (159 to 161 atoms): 27 to 33 s each on one H100.", "RPBE stresses of the perfect crystal, for its lattice, in the DFT code (1 atoms): 5 s on 16 vCPUs (AMD EPYC).", "RPBE single point, with a search for lower electronic states, in the DFT code, 9 runs (159 to 161 atoms): 28 to 51 s each on one H100.", "r²SCAN single point, with a search for lower electronic states, in the DFT code, 2 runs (108 to 160 atoms): 371 to 796 s each on 16 vCPUs (AMD EPYC).", "PBEsol single point, with a search for lower electronic states, in the DFT code (160 atoms): 453 s on 16 vCPUs (AMD EPYC).", "RPBE single point, with a search for lower electronic states, in the DFT code (160 atoms): 482 s on 16 vCPUs (AMD EPYC).", "r²SCAN relaxations of forms, paths and saddles in the DFT code, 4 runs (107 to 108 atoms): 208 to 390 s each on 8 vCPUs (AMD EPYC 9755).", "PBEsol single point, with a search for lower electronic states, in the DFT code, 4 runs (107 to 108 atoms): 311 to 662 s each on 8 vCPUs (AMD EPYC, AMD EPYC 9755).", "RPBE single point, with a search for lower electronic states, in the DFT code, 4 runs (107 to 108 atoms): 339 to 1,327 s each on 8 vCPUs (AMD EPYC, AMD EPYC 9755)."]}